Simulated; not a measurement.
{"formula": "ScInS3", "space_group": "Cmc2_1", "property": "electronic permittivity and Born charges", "method": {"name": "HSE06 perturbation theory, with the ions held, on the structure from r²SCAN+rVV10", "program": "dft", "known_error": "In our tests of HSE06 on 19 crystals without moments, the electronic permittivity was typically 2% from the measured one, and at worst 35% too low."}, "notes": ["Those differ slightly, which adds to the error of any difference between the runs, and can by itself fail a check.", "The indices and the reflectance, at normal incidence, hold well below the gap and above the vibrations, and the polarisability is by Clausius and Mossotti's relation. A single permittivity is a mean over directions, and the single index and the reflectance follow from the mean electronic permittivity. The principal indices are listed lowest first, and the birefringence is their spread.", "Tensors have x along a and y in the plane of a and b, and a Born tensor is that of the atom at its site's listed position, with a row for each direction of the field. An element's sites are numbered in the structure's order.", "The structure's stability wasn't tested in HSE06.", "The remaining notes are on the crystal's structure and ground state.", "The gap in r²SCAN+rVV10 is typically 20 to 30% too narrow, by our tests."], "caution": "Some of these results are doubtful; see the notes after them.", "structure": {"cell": {"a": 3.87, "b": 19.009, "c": 6.332}, "sites": [["Sc", "4a", 0, 0.1698, 0], ["In", "4a", 0, 0.3897, 0.0615], ["S", "4a", 0, 0.0602, 0.7466], ["S", "4a", 0, 0.2738, 0.2669], ["S", "4a", 0, 0.3924, 0.682]], "relaxed_in": "r²SCAN+rVV10", "starting_structure": "a calculated one from the Alexandria database"}, "values": {"electronic_permittivity": 5.76, "refractive_index": 2.4, "principal_refractive_indices": [2.183, 2.467, 2.537], "birefringence": 0.354, "reflectance_below_the_gap": 0.17, "electronic_polarisability_Å3_per_formula_unit": 17.1, "electronic_permittivity_tensor": [[6.09, 0, 0], [0, 4.77, 0], [0, 0, 6.44]], "born_charges_e": [{"site": "Sc", "mean": 3.66, "tensor": [[4.38, 0, 0], [0, 2.68, 0.54], [0, 0.1, 3.91]]}, {"site": "In", "mean": 2.79, "tensor": [[2.95, 0, 0], [0, 2.06, -0.1], [0, -0.11, 3.34]]}, {"site": "S1", "mean": -1.9, "tensor": [[-2.5, 0, 0], [0, -1.3, -0.19], [0, -0.39, -1.9]]}, {"site": "S2", "mean": -2.32, "tensor": [[-2.2, 0, 0], [0, -2.22, -0.44], [0, -0.66, -2.55]]}, {"site": "S3", "mean": -2.23, "tensor": [[-2.65, 0, 0], [0, -1.23, -0.4], [0, -0.79, -2.8]]}]}, "ground_state": {"method": "r²SCAN+rVV10", "program": "dft", "energy_above_hull_meV_per_atom": 52, "magnetic_order": "none"}, "notes_on_the_results": {"notes": ["The field's k-mesh was a little too coarse. So HSE06's response is corrected by two thirds of the change that r²SCAN shows from that mesh to a converged one, since HSE06's electronic permittivity changed by about that share in our tests. Uncorrected, the mean electronic permittivity is 5.61.", "Light that passes straight through the layers has indices of 2.467 and 2.537, which differ by 0.070."]}, "run_times": {"this_property": ["HSE06 single point (10 atoms, 20 k-points): 17 s on 16 vCPUs (AMD EPYC).", "HSE06 DFPT permittivity and Born charges with their ground state (10 atoms, 20 k-points): 6.3 min on 16 vCPUs (AMD EPYC).", "r²SCAN DFPT permittivity and Born charges with their ground state (10 atoms, 20 k-points): 67 s on 4 vCPUs (AMD EPYC).", "r²SCAN DFPT permittivity and Born charges with their ground state (10 atoms, 60 k-points, further k-points of its own for the field's response): 79 s on 4 vCPUs (Intel Xeon Platinum 8375C).", "Together these used 1.9 vCPU-hours."]}}